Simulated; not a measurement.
{"formula": "YCu4Zn8", "space_group": "I4/mmm", "property": "Bader charges", "method": {"name": "r²SCAN, with Bader's analysis of the density", "program": "our DFT code", "known_error": "In our tests on over 100 crystals, our DFT code's and VASP's mean charges of an element differed by 0.01 e in the median, and by about 0.3 e at most, in perchlorates, where our DFT code's match a calculation with all the electrons."}, "notes": ["Sites are numbered by element in the order of the structure's list, and are given only where an element's atoms differ by 0.05 e or more.", "A Bader charge is not an oxidation state: in a salt it's usually smaller, and in an alloy it also counts how the atoms share the space.", "Our own script averages the atoms' charges, and gives any maximum of the density on a bond between two like atoms of a non-metal or metalloid to those atoms.", "Electrons between the atoms, as in an electride, count as an atom's unless the density has a maximum there."], "structure": {"cell": {"a": 8.689, "c": 4.895}, "sites": [["Y", "2a", 0, 0, 0], ["Cu", "8f", 0.25, 0.25, 0.25], ["Zn", "8i", 0.3493, 0, 0], ["Zn", "8j", 0.2798, 0.5, 0]], "relaxed_in": "r²SCAN", "starting_structure": "a calculated one from the Alexandria database"}, "values": {"mean_charges_e": {"Y": 1.66, "Cu": -0.32, "Zn": -0.05}, "charges_of_unlike_sites_e": {"Zn1": 0.0, "Zn2": -0.09}, "mean_basin_volumes_Å3": {"Y": 15.3, "Cu": 13.5, "Zn": 14.4}}, "ground_state": {"method": "r²SCAN", "program": "our DFT code", "energy_above_hull_meV_per_atom": 14, "magnetic_order": "none"}, "run_times": {"this_property": ["Our DFT code, r²SCAN single point with Bader charges (13 atoms, 500 k-points): 40 s on 4 vCPUs (AMD EPYC)."]}}